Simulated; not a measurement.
{"formula": "Ba2CrTaS6", "space_group": "R-3m", "property": "band gap and magnetic moments under pressure", "method": {"name": "r²SCAN, from cells of slightly less and more volume with the shape and atoms relaxed, at 0 K", "program": "dft", "known_error": "In our tests of r²SCAN on nine mostly stiff crystals without moments, the gap's dE/d ln V was on average 1.0 eV from the measured one and its dE/dP 7 meV per GPa, though a soft crystal's error per GPa can be many times that, and those tests say nothing of a magnet's slopes."}, "notes": ["The slopes leave out spin–orbit coupling, which can change them.", "The remaining notes are on the crystal's structure and ground state.", "r²SCAN can choose the wrong magnetic order, or give one to a crystal that really has none."], "caution": "Some of these results are doubtful; see the notes after them.", "values": {"gap_slope_with_pressure_meV_per_GPa": null, "gap_slope_with_log_volume_eV": null, "least_direct_gap_slope_with_log_volume_eV": null, "log_moment_slope_with_log_volume": null, "hydrostatic_bulk_modulus_GPa": null}, "structure": {"cell": {"a": 6.83, "c": 34.289}, "sites": [["Ba", "6c", 0, 0, 0.1204], ["Ba", "6c", 0, 0, 0.2938], ["Cr", "6c", 0, 0, 0.4146], ["Ta", "3a", 0, 0, 0], ["Ta", "3b", 0, 0, 0.5], ["S", "18h", 0.1628, 0.8372, 0.4564], ["S", "18h", 0.1666, 0.8334, 0.6256]], "relaxed_in": "r²SCAN", "starting_structure": "a calculated one from the Alexandria database"}, "ground_state": {"method": "r²SCAN", "program": "dft", "energy_above_hull_meV_per_atom": 29, "band_gap_eV": 0.86, "band_gap_with_spin_orbit_eV": 0.83, "magnetic_order": "antiferromagnetic"}, "notes_on_the_results": {"notes": ["Under pressure the cell has a strain that costs next to nothing, so no slope is given.", "Its elastic constants didn't settle whether the structure is mechanically stable, and these results are for it with its symmetry kept.", "The remaining notes are on the crystal's structure and ground state.", "Without a U, the gap in r²SCAN of a compound with moments on an open d shell can be several times too narrow."]}, "run_times": {"this_property": ["r²SCAN relaxation in a fixed cell, 5 runs (40 atoms, 48 k-points, spin-polarised): from 2.6 min (8 steps) to 6.6 min (9 steps) on 16 vCPUs, summing to 23 min."]}}